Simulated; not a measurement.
{"formula": "La8RuSn2", "space_group": "C2/m", "property": "orbital make-up of the electronic states", "method": {"name": "r²SCAN, with Löwdin's projections of the states", "program": "our DFT code", "known_error": "In our tests on 61 crystals, our DFT code and VASP agreed within 0.05 eV on a centre and 1 point on a share nine times in ten, but another choice of orbitals often changes a share by 10 to 60% of itself, and typically moves a centre by 0.1 eV, or by 0.3 for an early metal's d and 0.7 for a metal's p."}, "notes": ["Our DFT code projects the states on free atoms' orbitals, made orthogonal by Löwdin's method, and our own script averages over energy, so counts and shares are approximate.", "A shell's centre is the mean energy of the middle 80% of its filled states, over all its element's atoms, and its marks are the means around their 10% and 90% points. Its count includes its share of the bonds, so a formally empty shell has one too.", "Energies are from the Fermi level, and states are counted down to −12 eV, or −17 for La 5d, Sn 5s and Sn 5p. A shell may have gaps between its marks, so its centre is a mean and needn't be a level. Weight in a distant band can pull a mark far out, and the centre too.", "Densities of states are of both spins, and are converged to about 5%, except beside narrow peaks and in dips. Those at the Fermi level are averaged over about 0.1 eV, so beside a steep edge they take in its tail.", "The rest of the states lies in shells that aren't named, such as most elements' outer s, or in no orbital, as between the atoms. Most metals' empty p shells aren't projected on, so their neighbours' counts and shares take in part of that weight.", "The d shell of La is wide enough to take in part of the neighbours' states, so its weight in the filled states and at the Fermi level can be too high.", "The f shell of La is empty in the free atom, so its count is mixed in from other states, and its weight in the filled states and at the Fermi level depends much on the projection.", "These states are calculated without spin–orbit coupling, which would split Sn 5p."], "values": {"filled_shells": {"La 5d": {"electrons_per_atom": 2.3, "centre_eV": -1.5, "lower_mark_eV": -3.7, "upper_mark_eV": -0.2}, "La 4f": {"electrons_per_atom": 0.2, "centre_eV": -1.21, "lower_mark_eV": -2.7, "upper_mark_eV": -0.1}, "Ru 4d": {"electrons_per_atom": 7.3, "centre_eV": -2.25, "lower_mark_eV": -2.9, "upper_mark_eV": -1.4}, "Sn 5s": {"electrons_per_atom": 1.3, "centre_eV": -7.25, "lower_mark_eV": -7.4, "upper_mark_eV": -6.9}, "Sn 5p": {"electrons_per_atom": 2.8, "centre_eV": -2.03, "lower_mark_eV": -2.8, "upper_mark_eV": -1.2}}, "states_at_the_fermi_level_per_eV_per_atom": 1.02, "mean_states_per_eV_per_atom_in_ranges_from_the_fermi_level": {"−1.5 to 0 eV": 0.77, "−0.3 to 0 eV": 0.91, "0 to 0.3 eV": 1.03, "0 to 1.5 eV": 1.48}, "shares_at_the_fermi_level_percent": {"La 5d": 73, "La 4f": 9, "Ru 4d": 5, "Sn 5p": 2, "the rest": 9}, "states_at_the_fermi_level_per_eV_per_atom_of_its_element": {"La 5d": 1.03, "La 4f": 0.13, "Ru 4d": 0.55, "Sn 5s": 0.026, "Sn 5p": 0.14}}, "structure": {"cell": {"a": 18.651, "b": 5.704, "c": 6.984, "beta": 111.4}, "sites": [["La", "4i", 0.093, 0, 0.3948], ["La", "4i", 0.1415, 0, 0.9116], ["La", "4i", 0.2874, 0, 0.7598], ["La", "4i", 0.5002, 0, 0.7766], ["Ru", "2a", 0, 0, 0], ["Sn", "4i", 0.3239, 0, 0.3131]], "relaxed_in": "r²SCAN", "starting_structure": "a calculated one from the Alexandria database"}, "ground_state": {"method": "r²SCAN", "program": "our DFT code", "energy_above_hull_meV_per_atom": 58, "magnetic_order": "none"}, "notes_on_the_results": {"notes": ["Within 1.5 eV of the Fermi level the density of states, per eV and atom and averaged over about 0.1 eV, is highest (2.92) at the upper end of that range. Within 1.5 eV of the Fermi level it is lowest (0.23) at −1.30 eV."]}, "run_times": {"this_property": ["Our DFT code, r²SCAN single point with density of states (11 atoms, 294 k-points, 1,440-point k-mesh for the density of states): 54 s on 16 vCPUs (AMD EPYC)."]}}